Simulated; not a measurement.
{"formula": "UP2O8Cl", "space_group": "C2/m", "property": "band gap", "method": {"name": "HSE06, without phonons or spin–orbit coupling", "program": "dft", "known_error": "We have no test on such magnets, and in our tests on four magnetic dioxides of actinides HSE06 missed the measured gap by 0.3 eV on average."}, "notes": ["Whether the gap is direct is judged in the zone of the magnetic cell, which is twice as large as the crystal's primitive cell and folds its bands.", "Spin–orbit coupling, which is left out, splits a partly filled f shell, and may change this gap markedly.", "The remaining notes are on the crystal's structure and ground state.", "A partly filled 5f shell has several states in r²SCAN, and a calculation can end in one that is up to 0.1 eV per atom above the lowest, with another gap and another ranking of the magnetic orders.", "The ground state's moments on uranium are the spins alone, without the orbital moments that spin–orbit coupling brings. The real moments on uranium, and their order, may be quite different, or they may vanish.", "r²SCAN puts the filled 5f levels of uranium too high and the empty ones too low, so the real gap may be much wider than r²SCAN's, as it was by 1.5 to 2 eV in our tests of three dioxides.", "r²SCAN can choose the wrong magnetic order, or give one to a crystal that really has none."], "caution": "The crystal's structure or ground state is in some doubt; see the notes after the results.", "structure": {"cell": {"a": 9.556, "b": 5.602, "c": 8, "beta": 106.78}, "sites": [["U", "2a", 0, 0, 0], ["P", "4i", 0.2878, 0, 0.7777], ["O", "4i", 0.1788, 0, 0.8878], ["O", "4i", 0.2124, 0, 0.5829], ["O", "8j", 0.1129, 0.2781, 0.1703], ["Cl", "2c", 0, 0, 0.5]], "relaxed_in": "r²SCAN", "starting_structure": "a calculated one from the Alexandria database"}, "values": {"band_gap_eV": 3.08, "gap_type": "indirect", "least_direct_gap_eV": 3.14, "band_gap_with_spin_orbit_eV": null}, "ground_state": {"method": "r²SCAN", "program": "dft", "energy_above_hull_meV_per_atom": 58, "band_gap_eV": 1.77, "band_gap_with_spin_orbit_eV": 1.48, "magnetic_order": "antiferromagnetic", "kind_of_order_is_decided_in_this_method": false}, "notes_on_the_results": {"notes": ["HSE06 with spin–orbit coupling isn't set up here for magnets. The change that the coupling makes in r²SCAN would leave a gap of 2.80 eV, but what it does to this partly filled shell there needn't hold in HSE06.", "The remaining notes are on the crystal's structure and ground state.", "The magnetic order is undecided, since the lowest states are too close to rank with confidence.", "The gap depends on the order: in r²SCAN and on the same k-points, another state, with a net moment of 1.0 μB per formula unit, has a gap that is 0.07 eV narrower."]}, "run_times": {"this_property": ["HSE06 single point with band energies, 2 runs (24 atoms, 24 k-points, bands at 4 k-points, spin-polarised): 6.1 to 14 min each on 16 vCPUs.", "PBEsol+U single point, 2 runs (24 atoms, 8 k-points, spin-polarised): 20 to 27 s each on 4 vCPUs (Intel Xeon).", "PBEsol+U search for the lowest filling of the orbitals (24 atoms, 8 k-points, spin-polarised, light settings): 56 s on 4 vCPUs (Intel Xeon).", "Together these used 5.4 vCPU-hours."]}}